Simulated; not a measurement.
{"formula": "C15H14F2N2Si", "space_group": "P-1", "property": "orbital make-up of the electronic states", "method": {"name": "r²SCAN+rVV10, with Löwdin's projections of the states", "program": "our DFT code", "known_error": "In our tests on 61 crystals, our DFT code and VASP agreed within 0.05 eV on a centre and 1 point on a share nine times in ten, but another choice of orbitals often changes a share by 10 to 60% of itself, and typically moves a centre by 0.1 eV, or by 0.3 for an early metal's d and 0.7 for a metal's p."}, "notes": ["Our DFT code projects the states on free atoms' orbitals, made orthogonal by Löwdin's method, and our own script averages over energy, so counts and shares are approximate.", "A shell's centre is the mean energy of the middle 80% of its filled states, over all its element's atoms, and its marks are the means around their 10% and 90% points. Its count includes its share of the bonds, so a formally empty shell has one too.", "What a shell has below the lowest energy that is counted, as in the 2s bands of N, O and F, is left out, so its count can be short.", "Energies are from the valence-band top, and states are counted down to −12 eV. A shell may have gaps between its marks, so its centre is a mean and needn't be a level. Weight in a distant band can pull a mark far out, and the centre too.", "The shares of the highest filled and the lowest empty state are means over any states that are degenerate with them. Those within 0.3 eV can differ, since a flatter band nearby can outweigh that state.", "The rest of the states lies in shells that aren't named, such as most elements' outer s, or in no orbital, as between the atoms."], "caution": "The crystal's structure or ground state is in some doubt; see the notes after the results.", "structure": {"cell": {"a": 7.034, "b": 9.514, "c": 10.282, "alpha": 75, "beta": 87.83, "gamma": 75.61}, "sites": [["N", "2i", 0.2105, 0.1278, 0.4514], ["N", "2i", 0.2622, 0.9868, 0.4942], ["H", "2i", 0.0889, 0.0654, 0.9066], ["H", "2i", 0.0988, 0.4125, 0.3286], ["H", "2i", 0.118, 0.528, 0.0879], ["H", "2i", 0.1789, 0.7924, 1.0134], ["H", "2i", 0.2533, 0.367, 0.9318], ["H", "2i", 0.3123, 0.6125, 0.8772], ["H", "2i", 0.2808, 0.4864, 0.6984], ["H", "2i", 0.3053, 0.4108, 0.4791], ["H", "2i", 0.3489, 0.7078, 0.6294], ["H", "2i", 0.3164, 0.7388, 0.2717], ["H", "2i", 0.3566, 0.9768, 0.2655], ["H", "2i", 0.3748, 0.0943, 0.0215], ["H", "2i", 0.4059, 0.5927, 0.1799], ["H", "2i", 0.4644, 0.237, 0.5576], ["Si", "2i", 0.1205, 0.2456, 0.6195], ["C", "2i", 0.1442, 0.9876, 0.8454], ["C", "2i", 0.1644, 0.0428, 0.708], ["C", "2i", 0.1613, 0.3428, 0.2622], ["C", "2i", 0.172, 0.4075, 0.1257], ["C", "2i", 0.1958, 0.8333, 0.9059], ["C", "2i", 0.227, 0.1873, 0.3125], ["C", "2i", 0.2388, 0.9378, 0.6332], ["C", "2i", 0.2472, 0.3182, 0.039], ["C", "2i", 0.2704, 0.732, 0.8294], ["C", "2i", 0.2921, 0.7838, 0.6919], ["C", "2i", 0.3049, 0.0969, 0.2254], ["C", "2i", 0.3146, 0.1631, 0.0897], ["C", "2i", 0.3405, 0.3251, 0.5752], ["C", "2i", 0.3942, 0.394, 0.6785], ["C", "2i", 0.435, 0.649, 0.2535], ["F", "2i", 0.0367, 0.3151, 0.747], ["F", "2i", 0.0728, 0.672, 0.4761]], "relaxed_in": "r²SCAN+rVV10", "starting_structure": "a measured one from the Crystallography Open Database"}, "values": {"filled_shells": {"N 2p": {"electrons_per_atom": 3.1, "centre_eV": -4.53, "lower_mark_eV": -8.8, "upper_mark_eV": -0.5}, "H 1s": {"electrons_per_atom": 0.7, "centre_eV": -5.41, "lower_mark_eV": -9.7, "upper_mark_eV": -2.7}, "Si 3p": {"electrons_per_atom": 1.2, "centre_eV": -4.79, "lower_mark_eV": -9.2, "upper_mark_eV": -1.0}, "C 2p": {"electrons_per_atom": 2.9, "centre_eV": -4.28, "lower_mark_eV": -8.9, "upper_mark_eV": -0.7}, "F 2p": {"electrons_per_atom": 5.6, "centre_eV": -4.68, "lower_mark_eV": -6.9, "upper_mark_eV": -3.1}}, "shares_within_0.3_eV_of_the_valence_band_top_percent": {"C 2p": 78, "N 2p": 13, "Si 3p": 2, "H 1s": 2, "F 2p": 1, "the rest": 4}, "shares_within_0.3_eV_of_the_conduction_band_bottom_percent": {"N 2p": 50, "C 2p": 46, "Si 3p": 1, "the rest": 3}, "shares_of_the_highest_filled_state_percent": {"C 2p": 90, "N 2p": 10}, "shares_of_the_lowest_empty_state_percent": {"N 2p": 50, "C 2p": 45, "Si 3p": 1, "the rest": 3}}, "ground_state": {"method": "r²SCAN+rVV10", "program": "our DFT code", "energy_above_hull_meV_per_atom": 262, "magnetic_order": "none"}, "notes_on_the_results": {"notes": ["The remaining notes are on the crystal's structure and ground state.", "Its volume ends 6% smaller than in the measured structure from which it began. The calculation leaves out thermal and zero-point expansion.", "In our tests on crystals of molecules, so narrow a gap in r²SCAN+rVV10 was typically 25 to 40% narrower than HSE06's, which may itself be too narrow."]}, "run_times": {"this_property": ["Our DFT code, r²SCAN+rVV10 single point with density of states (68 atoms, 36 k-points, 336-point k-mesh for the density of states): 2.1 min on 16 vCPUs (AMD EPYC)."]}}